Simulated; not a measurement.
{"material": "amorphous Al₅₂Si₄₈ oxide", "nominal_atomic_percent": {"Al": 18.98, "O": 63.5, "Si": 17.52}, "how_its_cells_were_made": "The learned potential PET-MAD-S 1.6 cooled 6 melts of about 100 atoms (starting temperature 3800 to 4300 K) at 84 to 94 K/ps, with its pressure corrected to DFT's, to 45% of their starting temperature, and then to 300 K in a few ps. VASP, in r²SCAN+rVV10 without spin, then relaxed each glass's atoms and volume at 0 K. Springs kept the hot anions from pairing. So fast a quench leaves more disorder than a real glass has, and the composition may really crystallise or unmix.", "cell": "Number 6 of 6. One cell's values scatter about the glass's.", "atoms_in_the_cell": {"Al": 20, "O": 66, "Si": 18}, "structure": {"method": "A learned potential's quench, last relaxed in r²SCAN+rVV10 by our DFT code.", "cubic_cell_side_angstrom": 11.013, "positions_angstrom": {"Al": [[4.12, 0.73, 9.23], [10.84, 7.49, 1.76], [4.4, 9.9, 7.13], [4.56, 1.1, 4.94], [5.05, 3.68, 4.82], [0.2, 9.1, 4.58], [7.38, 1.24, 9.35], [4.17, 4.02, 1.71], [10.21, 4.7, 2.64], [10.51, 10.66, 1.72], [2.96, 2.08, 7.2], [3.21, 9.05, 2.88], [2.0, 0.49, 0.74], [2.98, 9.18, 10.78], [8.35, 1.87, 6.96], [8.35, 3.74, 9.88], [4.89, 6.43, 3.39], [8.11, 6.4, 3.19], [0.22, 4.75, 9.33], [6.95, 10.27, 6.31]], "O": [[10.02, 9.74, 3.35], [3.52, 0.42, 7.54], [4.2, 3.84, 10.6], [7.5, 9.25, 2.41], [3.06, 5.17, 1.25], [1.02, 0.54, 2.34], [1.5, 8.91, 9.9], [3.16, 0.96, 3.91], [10.02, 3.32, 1.64], [6.76, 4.26, 10.34], [9.23, 0.73, 1.79], [5.9, 4.83, 5.73], [10.72, 9.16, 6.24], [9.56, 6.3, 2.04], [1.88, 9.74, 4.07], [8.82, 4.82, 3.88], [10.46, 8.99, 0.79], [5.29, 10.83, 5.8], [7.89, 10.28, 4.88], [10.1, 7.12, 7.87], [2.33, 6.56, 5.16], [9.68, 4.78, 9.93], [8.41, 2.2, 10.82], [0.53, 7.67, 3.49], [5.62, 1.87, 9.5], [3.17, 10.97, 10.48], [4.85, 9.56, 3.06], [3.4, 7.29, 2.55], [6.76, 6.4, 7.63], [8.56, 7.75, 4.21], [1.6, 4.25, 10.1], [7.37, 0.51, 7.51], [10.0, 1.39, 6.87], [0.45, 4.97, 7.67], [5.6, 9.42, 0.53], [7.61, 2.71, 2.31], [2.4, 2.22, 0.6], [3.06, 2.31, 8.99], [4.74, 7.34, 4.84], [0.57, 0.78, 4.87], [4.45, 4.61, 3.42], [5.07, 2.61, 1.59], [7.91, 2.81, 5.57], [10.18, 9.5, 8.99], [8.06, 2.7, 8.48], [3.25, 8.69, 6.62], [1.18, 6.89, 0.95], [3.57, 7.55, 10.96], [0.76, 5.08, 3.35], [5.7, 2.16, 4.05], [4.12, 2.57, 5.91], [8.3, 8.77, 7.3], [4.12, 6.23, 7.13], [10.44, 3.22, 5.04], [5.26, 4.18, 8.19], [5.96, 8.89, 7.01], [9.05, 4.94, 6.55], [0.36, 0.03, 0.0], [7.39, 10.74, 10.16], [5.03, 10.13, 9.03], [6.8, 8.24, 9.47], [2.53, 9.75, 1.42], [10.84, 6.36, 5.48], [6.3, 0.44, 2.1], [6.47, 6.35, 2.73], [1.42, 2.45, 6.65]], "Si": [[0.1, 1.98, 5.9], [3.6, 7.26, 5.97], [9.93, 8.7, 7.57], [0.12, 9.56, 10.31], [5.51, 3.56, 9.66], [6.25, 9.64, 10.07], [6.05, 9.88, 2.05], [2.7, 3.17, 10.35], [0.97, 6.29, 4.36], [8.42, 9.28, 3.75], [2.77, 6.71, 1.07], [6.98, 7.97, 7.89], [8.87, 2.22, 1.38], [5.53, 5.42, 7.17], [8.98, 3.94, 5.26], [6.21, 1.97, 2.48], [10.36, 5.83, 6.91], [1.7, 0.38, 3.81]]}}, "density": {"method": "The volume that VASP's r²SCAN+rVV10 gave after the learned potential's quench.", "known_error": "It was 4% from the measured density (root mean square) in 45 oxide glasses and dense films.", "g_per_cm3": 2.61}, "thermal_conductivity": {"method": "Calculated by the harmonic theory of Allen and Feldman, in r²SCAN+rVV10 without spin, by our plane-wave PAW DFT code. That relaxed the cell's atoms again at its volume, to 0.003 eV/Å, and found its force constants by perturbation theory, at 500 eV and Γ. They were interpolated to 4×4×4 wavevectors, with the long-ranged forces of the Born charges. A mode's diffusivity sums its couplings to the others by the heat flux, and we gave that sum's delta function a Gaussian's standard deviation of 1.5 meV, which is four spacings of the lower half of the modes. The modes have Bose–Einstein statistics, and the structure is frozen at every temperature. Anharmonicity, the long free paths of sound waves, any electrons' heat and a film's interfaces are left out.", "known_error": "It usually reads low, and it failed its check on films. For about 55 bulk oxide glasses at room temperature, it gave a median 0.8 of the measured value, and 0.65 to 1.1 for eight in ten. About a quarter of those were measured as diffusivities, which we multiplied by our own heat capacities. For 19 oxide and nitride films the median was 0.8 too, but that range was 0.5 to 1.6, and it predicted the changes between one laboratory's films no better than assuming none. In–Zn and In–Ga–Zn oxides read 0.45 to 0.75, and no oxide of Hf or Zr could be checked. Other temperatures are nearly unchecked, and the cold values can be much lower still, as Si₃N₄'s was at 100 K.", "at_300_k_w_per_m_k": 0.981, "along_x_y_and_z_at_300_k_w_per_m_k": [1.01, 0.962, 0.97], "by_temperature_w_per_m_k": {"100 K": 0.442, "150 K": 0.645, "200 K": 0.793, "250 K": 0.901, "300 K": 0.981, "400 K": 1.09, "500 K": 1.16, "600 K": 1.2}}, "dielectric_response": {"method": "Perturbation theory in r²SCAN+rVV10 by our DFT code, on a shifted 2×2×2 mesh, with the ions' part from the harmonic modes at Γ. One soft mode can dominate that part in a cell.", "known_error": "These weren't themselves checked against measurements. In 356 oxide cells both constants were a median 2% above those of a method in VASP, whose static constant erred by about 25% against measured oxides. That one was 1.6 to 1.8 times too high for five of nine films with much La or Zr, and only 0.4 to 0.6 of the four highest measured constants, those of Nb₂O₅, SrTa₂O₆, LaLuO₃ and a bismuth borate.", "electronic_dielectric_constant": 2.43, "static_dielectric_constant": 5.84, "mean_born_charges_e": {"Al": 2.69, "O": -1.68, "Si": 3.16}}, "run_times": ["r²SCAN+rVV10 relaxation, perturbation theory with a field and Allen–Feldman sums in our DFT code (104 atoms): 369 s on 16 vCPUs (AMD EPYC)."]}